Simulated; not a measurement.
{"series": "ZrO2 with 2 Ga on cation sites and 2 X on cation sites, in a cell of 32 formula units, stress-free", "what_changes": "the element X", "about": "These values are gathered from the members' own records, and the series may have further members that aren't given here. A pair of members is compared in the methods that have both. The methods disagree on it if two put it in opposite orders, each by more than any stated margin, and it's otherwise too close to tell if one is within that margin. Signs are counted likewise. A percentage is null where the mean size is within the margin. Agreement between methods doesn't show that they're right.", "quantities": [{"quantity": "the monoclinic (P2₁/c) phase's energy over the polar phase's, in meV per formula unit", "methods_and_checks": ["DFT, from structures that the learned potential PET-MAD proposed. Each semilocal functional has its own relaxations, and any other method is a single point on those of r²SCAN+rVV10. The nearest checks against measurements follow, for r²SCAN+rVV10. The tetragonal phase's energy over the monoclinic's at 0 K, against the heats of that change in hot HfO2 and ZrO2: 28% too high on 2 values (mark 30%); the change is 98% off. This missed our marks. Whether the dopants with which one lab found a high remanent polarisation (Y, La, Sr, Ba, Nd, Sm and Er) favour polar over monoclinic HfO2, at 6.25%, more than those with a low one (Al, Ga, In, Mg, Co and Ni): 42 of 42 pairs go the right way. This met our marks. The order within either group wasn't tested. Which way HfO2's phases move with more Y, Sr, Ba, Mg or Ce, against experiment: 5 of 6 go the right way. This met our marks. The wrong one is Mg's."], "members": [{"member": "Nb", "r²SCAN+rVV10": -29.9, "r²SCAN": -45.0, "PBEsol": -47.4, "LDA": -35.7, "HSE06": -57.7}, {"member": "Ta", "r²SCAN+rVV10": -31.1, "r²SCAN": -46.4, "PBEsol": -48.4, "LDA": -36.6, "HSE06": -59.2}, {"member": "V", "note": "No value, as the polar phase relaxed to a structure nearer to the tetragonal phase."}], "agreement": {"margin": 2.0, "all methods": {"on_each_member's_sign": {"agree": 2, "disagree": 0}, "on_each_pair's_order": {"agree": 0, "disagree": 0, "too_close_to_tell": 1}}, "r²SCAN against r²SCAN+rVV10": {"on_each_member's_sign": {"agree": 2, "disagree": 0}, "on_each_pair's_order": {"agree": 0, "disagree": 0, "too_close_to_tell": 1}, "mean_difference": -15.2, "mean_absolute_difference_as_percent_of_the_mean_size": 49.8, "mean_absolute_difference_in_changes_between_members_as_percent_of_their_mean_size": null}, "PBEsol against r²SCAN+rVV10": {"on_each_member's_sign": {"agree": 2, "disagree": 0}, "on_each_pair's_order": {"agree": 0, "disagree": 0, "too_close_to_tell": 1}, "mean_difference": -17.4, "mean_absolute_difference_as_percent_of_the_mean_size": 57.0, "mean_absolute_difference_in_changes_between_members_as_percent_of_their_mean_size": null}, "LDA against r²SCAN+rVV10": {"on_each_member's_sign": {"agree": 2, "disagree": 0}, "on_each_pair's_order": {"agree": 0, "disagree": 0, "too_close_to_tell": 1}, "mean_difference": -5.65, "mean_absolute_difference_as_percent_of_the_mean_size": 18.5, "mean_absolute_difference_in_changes_between_members_as_percent_of_their_mean_size": null}, "HSE06 against r²SCAN+rVV10": {"on_each_member's_sign": {"agree": 2, "disagree": 0}, "on_each_pair's_order": {"agree": 0, "disagree": 0, "too_close_to_tell": 1}, "mean_difference": -28.0, "mean_absolute_difference_as_percent_of_the_mean_size": 91.6, "mean_absolute_difference_in_changes_between_members_as_percent_of_their_mean_size": null}}}, {"quantity": "the tetragonal (P4₂/nmc) phase's energy over the polar phase's, in meV per formula unit", "methods_and_checks": ["DFT, from structures that the learned potential PET-MAD proposed. Each semilocal functional has its own relaxations, and any other method is a single point on those of r²SCAN+rVV10. The nearest checks against measurements follow, for r²SCAN+rVV10. The tetragonal phase's energy over the monoclinic's at 0 K, against the heats of that change in hot HfO2 and ZrO2: 28% too high on 2 values (mark 30%); the change is 98% off. This missed our marks. Whether the dopants with which one lab found a high remanent polarisation (Y, La, Sr, Ba, Nd, Sm and Er) favour polar over monoclinic HfO2, at 6.25%, more than those with a low one (Al, Ga, In, Mg, Co and Ni): 42 of 42 pairs go the right way. This met our marks. The order within either group wasn't tested. Which way HfO2's phases move with more Y, Sr, Ba, Mg or Ce, against experiment: 5 of 6 go the right way. This met our marks. The wrong one is Mg's."], "members": [{"member": "Nb", "r²SCAN+rVV10": -0.6, "r²SCAN": 0.1, "PBEsol": 2.8, "LDA": -8.5, "HSE06": 2.2}, {"member": "Ta", "r²SCAN+rVV10": 1.0, "r²SCAN": 1.2, "PBEsol": 4.4, "LDA": -7.1, "HSE06": 3.4}, {"member": "V", "note": "No value, as the polar phase relaxed to a structure nearer to the tetragonal phase."}], "agreement": {"margin": 2.0, "all methods": {"on_each_member's_sign": {"agree": 0, "disagree": 2}, "on_each_pair's_order": {"agree": 0, "disagree": 0, "too_close_to_tell": 1}}, "r²SCAN against r²SCAN+rVV10": {"on_each_member's_sign": {"agree": 0, "disagree": 0, "too_close_to_tell": 2}, "on_each_pair's_order": {"agree": 0, "disagree": 0, "too_close_to_tell": 1}, "mean_difference": 0.45, "mean_absolute_difference_as_percent_of_the_mean_size": null, "mean_absolute_difference_in_changes_between_members_as_percent_of_their_mean_size": null}, "PBEsol against r²SCAN+rVV10": {"on_each_member's_sign": {"agree": 0, "disagree": 0, "too_close_to_tell": 2}, "on_each_pair's_order": {"agree": 0, "disagree": 0, "too_close_to_tell": 1}, "mean_difference": 3.4, "mean_absolute_difference_as_percent_of_the_mean_size": null, "mean_absolute_difference_in_changes_between_members_as_percent_of_their_mean_size": null}, "LDA against r²SCAN+rVV10": {"on_each_member's_sign": {"agree": 0, "disagree": 0, "too_close_to_tell": 2}, "on_each_pair's_order": {"agree": 0, "disagree": 0, "too_close_to_tell": 1}, "mean_difference": -8.0, "mean_absolute_difference_as_percent_of_the_mean_size": null, "mean_absolute_difference_in_changes_between_members_as_percent_of_their_mean_size": null}, "HSE06 against r²SCAN+rVV10": {"on_each_member's_sign": {"agree": 0, "disagree": 0, "too_close_to_tell": 2}, "on_each_pair's_order": {"agree": 0, "disagree": 0, "too_close_to_tell": 1}, "mean_difference": 2.6, "mean_absolute_difference_as_percent_of_the_mean_size": null, "mean_absolute_difference_in_changes_between_members_as_percent_of_their_mean_size": null}}}, {"quantity": "the polar phase's gap, in eV", "methods_and_checks": ["DFT, from structures that the learned potential PET-MAD proposed. Each semilocal functional has its own relaxations, and any other method is a single point on those of r²SCAN+rVV10. The gap counts a defect's level. The nearest checks against measurements follow. The HSE06 gap, against a film of Hf0.5Zr0.5O2: 6% too high on 1 value (mark 10%). This met our marks."], "members": [{"member": "Nb", "r²SCAN+rVV10": 3.62, "r²SCAN": 3.63, "PBEsol": 3.19, "LDA": 3.21, "HSE06": 4.73}, {"member": "Ta", "r²SCAN+rVV10": 4.2, "r²SCAN": 4.22, "PBEsol": 3.69, "LDA": 3.68, "HSE06": 5.33}, {"member": "V", "note": "No value, as the polar phase relaxed to a structure nearer to the tetragonal phase."}], "agreement": {"margin": 0.03, "all methods": {"on_each_member's_sign": {"agree": 2, "disagree": 0}, "on_each_pair's_order": {"agree": 1, "disagree": 0}}, "r²SCAN against r²SCAN+rVV10": {"on_each_member's_sign": {"agree": 2, "disagree": 0}, "on_each_pair's_order": {"agree": 1, "disagree": 0}, "mean_difference": 0.015, "mean_absolute_difference_as_percent_of_the_mean_size": 0.4, "mean_absolute_difference_in_changes_between_members_as_percent_of_their_mean_size": 1.7}, "PBEsol against r²SCAN+rVV10": {"on_each_member's_sign": {"agree": 2, "disagree": 0}, "on_each_pair's_order": {"agree": 1, "disagree": 0}, "mean_difference": -0.47, "mean_absolute_difference_as_percent_of_the_mean_size": 12.0, "mean_absolute_difference_in_changes_between_members_as_percent_of_their_mean_size": 13.8}, "LDA against r²SCAN+rVV10": {"on_each_member's_sign": {"agree": 2, "disagree": 0}, "on_each_pair's_order": {"agree": 1, "disagree": 0}, "mean_difference": -0.465, "mean_absolute_difference_as_percent_of_the_mean_size": 11.9, "mean_absolute_difference_in_changes_between_members_as_percent_of_their_mean_size": 19.0}, "HSE06 against r²SCAN+rVV10": {"on_each_member's_sign": {"agree": 2, "disagree": 0}, "on_each_pair's_order": {"agree": 1, "disagree": 0}, "mean_difference": 1.12, "mean_absolute_difference_as_percent_of_the_mean_size": 28.6, "mean_absolute_difference_in_changes_between_members_as_percent_of_their_mean_size": 3.4}}}, {"quantity": "the barrier to uniform reversal by the tetragonal structure, in meV per formula unit", "methods_and_checks": ["DFT, from structures that the learned potential PET-MAD proposed. Each semilocal functional has its own relaxations, and any other method is a single point on those of r²SCAN+rVV10. A barrier is its top over the starting state, so it leaves out the larger climb from any lower structure on the way. Barriers have no measured values. The nearest checks against measurements follow, for r²SCAN+rVV10. The steepest slope of a uniform reversal's energy against its polarisation, on the route where it's least, against the coercive fields along c of (111) HfO2 films with Ce, Y or Zr: 7.7 times as large on 5 values (mark 50%). This missed our marks. Films switch by nuclei and moving walls."], "members": [{"member": "Nb", "r²SCAN+rVV10": 20.5, "r²SCAN": 18.0, "PBEsol": 21.8, "LDA": 22.9, "HSE06": 17.2}, {"member": "Ta", "r²SCAN+rVV10": 23.7, "r²SCAN": 21.7, "PBEsol": 24.5, "LDA": 24.8, "HSE06": 21.1}, {"member": "V", "note": "No value, as the polar phase relaxed to a structure nearer to the tetragonal phase."}], "agreement": {"margin": 2.0, "all methods": {"on_each_member's_sign": {"agree": 2, "disagree": 0}, "on_each_pair's_order": {"agree": 0, "disagree": 0, "too_close_to_tell": 1}}, "r²SCAN against r²SCAN+rVV10": {"on_each_member's_sign": {"agree": 2, "disagree": 0}, "on_each_pair's_order": {"agree": 1, "disagree": 0}, "mean_difference": -2.25, "mean_absolute_difference_as_percent_of_the_mean_size": 10.2, "mean_absolute_difference_in_changes_between_members_as_percent_of_their_mean_size": 15.6}, "PBEsol against r²SCAN+rVV10": {"on_each_member's_sign": {"agree": 2, "disagree": 0}, "on_each_pair's_order": {"agree": 1, "disagree": 0}, "mean_difference": 1.05, "mean_absolute_difference_as_percent_of_the_mean_size": 4.8, "mean_absolute_difference_in_changes_between_members_as_percent_of_their_mean_size": 15.6}, "LDA against r²SCAN+rVV10": {"on_each_member's_sign": {"agree": 2, "disagree": 0}, "on_each_pair's_order": {"agree": 0, "disagree": 0, "too_close_to_tell": 1}, "mean_difference": 1.75, "mean_absolute_difference_as_percent_of_the_mean_size": 7.9, "mean_absolute_difference_in_changes_between_members_as_percent_of_their_mean_size": 40.6}, "HSE06 against r²SCAN+rVV10": {"on_each_member's_sign": {"agree": 2, "disagree": 0}, "on_each_pair's_order": {"agree": 1, "disagree": 0}, "mean_difference": -2.95, "mean_absolute_difference_as_percent_of_the_mean_size": 13.3, "mean_absolute_difference_in_changes_between_members_as_percent_of_their_mean_size": 21.9}}}, {"quantity": "the barrier to uniform reversal across the cation planes, in meV per formula unit", "methods_and_checks": ["DFT, from structures that the learned potential PET-MAD proposed. Each semilocal functional has its own relaxations, and any other method is a single point on those of r²SCAN+rVV10. A barrier is its top over the starting state, so it leaves out the larger climb from any lower structure on the way. Barriers have no measured values. The nearest checks against measurements follow, for r²SCAN+rVV10. The steepest slope of a uniform reversal's energy against its polarisation, on the route where it's least, against the coercive fields along c of (111) HfO2 films with Ce, Y or Zr: 7.7 times as large on 5 values (mark 50%). This missed our marks. Films switch by nuclei and moving walls."], "members": [{"member": "Nb", "r²SCAN+rVV10": 119.8, "r²SCAN": 134.5, "PBEsol": 123.6, "LDA": 119.5, "HSE06": 154.3}, {"member": "Ta", "r²SCAN+rVV10": 123.5, "r²SCAN": 138.1, "PBEsol": 127.4, "LDA": 123.2, "HSE06": 158.7}, {"member": "V", "note": "No value, as the polar phase relaxed to a structure nearer to the tetragonal phase."}], "agreement": {"margin": 2.0, "all methods": {"on_each_member's_sign": {"agree": 2, "disagree": 0}, "on_each_pair's_order": {"agree": 1, "disagree": 0}}, "r²SCAN against r²SCAN+rVV10": {"on_each_member's_sign": {"agree": 2, "disagree": 0}, "on_each_pair's_order": {"agree": 1, "disagree": 0}, "mean_difference": 14.6, "mean_absolute_difference_as_percent_of_the_mean_size": 12.0, "mean_absolute_difference_in_changes_between_members_as_percent_of_their_mean_size": 2.7}, "PBEsol against r²SCAN+rVV10": {"on_each_member's_sign": {"agree": 2, "disagree": 0}, "on_each_pair's_order": {"agree": 1, "disagree": 0}, "mean_difference": 3.85, "mean_absolute_difference_as_percent_of_the_mean_size": 3.2, "mean_absolute_difference_in_changes_between_members_as_percent_of_their_mean_size": 2.7}, "LDA against r²SCAN+rVV10": {"on_each_member's_sign": {"agree": 2, "disagree": 0}, "on_each_pair's_order": {"agree": 1, "disagree": 0}, "mean_difference": -0.3, "mean_absolute_difference_as_percent_of_the_mean_size": 0.2, "mean_absolute_difference_in_changes_between_members_as_percent_of_their_mean_size": 0.0}, "HSE06 against r²SCAN+rVV10": {"on_each_member's_sign": {"agree": 2, "disagree": 0}, "on_each_pair's_order": {"agree": 1, "disagree": 0}, "mean_difference": 34.9, "mean_absolute_difference_as_percent_of_the_mean_size": 28.6, "mean_absolute_difference_in_changes_between_members_as_percent_of_their_mean_size": 18.9}}}, {"quantity": "the barrier on the lowest free path found, in meV per formula unit", "methods_and_checks": ["DFT, from structures that the learned potential PET-MAD proposed. Each semilocal functional has its own relaxations, and any other method is a single point on those of r²SCAN+rVV10. A barrier is its top over the starting state, so it leaves out the larger climb from any lower structure on the way. On a free path the rows of atoms needn't reverse in step, so its barrier depends on the cell's size. The main method is r²SCAN+rVV10. The other methods have only the saddle that is highest in the main one. Barriers have no measured values. The nearest checks against measurements follow, for r²SCAN+rVV10. The steepest slope of a uniform reversal's energy against its polarisation, on the route where it's least, against the coercive fields along c of (111) HfO2 films with Ce, Y or Zr: 7.7 times as large on 5 values (mark 50%). This missed our marks. Films switch by nuclei and moving walls."], "members": [{"member": "Nb", "r²SCAN+rVV10": 15.9, "r²SCAN": 13.1, "PBEsol": 17.4, "LDA": 17.0, "HSE06": 12.7}, {"member": "Ta", "r²SCAN+rVV10": 17.5, "r²SCAN": 12.3, "PBEsol": 20.7, "LDA": 18.9, "HSE06": 12.4}, {"member": "V", "note": "No value, as the polar phase relaxed to a structure nearer to the tetragonal phase."}], "agreement": {"margin": 2.0, "all methods": {"on_each_member's_sign": {"agree": 2, "disagree": 0}, "on_each_pair's_order": {"agree": 0, "disagree": 0, "too_close_to_tell": 1}}, "r²SCAN against r²SCAN+rVV10": {"on_each_member's_sign": {"agree": 2, "disagree": 0}, "on_each_pair's_order": {"agree": 0, "disagree": 0, "too_close_to_tell": 1}, "mean_difference": -4.0, "mean_absolute_difference_as_percent_of_the_mean_size": 24.0, "mean_absolute_difference_in_changes_between_members_as_percent_of_their_mean_size": null}, "PBEsol against r²SCAN+rVV10": {"on_each_member's_sign": {"agree": 2, "disagree": 0}, "on_each_pair's_order": {"agree": 0, "disagree": 0, "too_close_to_tell": 1}, "mean_difference": 2.35, "mean_absolute_difference_as_percent_of_the_mean_size": 14.1, "mean_absolute_difference_in_changes_between_members_as_percent_of_their_mean_size": null}, "LDA against r²SCAN+rVV10": {"on_each_member's_sign": {"agree": 2, "disagree": 0}, "on_each_pair's_order": {"agree": 0, "disagree": 0, "too_close_to_tell": 1}, "mean_difference": 1.25, "mean_absolute_difference_as_percent_of_the_mean_size": 7.5, "mean_absolute_difference_in_changes_between_members_as_percent_of_their_mean_size": null}, "HSE06 against r²SCAN+rVV10": {"on_each_member's_sign": {"agree": 2, "disagree": 0}, "on_each_pair's_order": {"agree": 0, "disagree": 0, "too_close_to_tell": 1}, "mean_difference": -4.15, "mean_absolute_difference_as_percent_of_the_mean_size": 24.9, "mean_absolute_difference_in_changes_between_members_as_percent_of_their_mean_size": null}}}, {"quantity": "the polarisation that reverses by the tetragonal structure, in μC/cm²", "methods_and_checks": ["DFT, from structures that the learned potential PET-MAD proposed. Each semilocal functional has its own relaxations, and any other method is a single point on those of r²SCAN+rVV10. The nearest checks against measurements follow, for r²SCAN+rVV10. The polarisation by the tetragonal route, against spontaneous ones inferred from Y-doped HfO2 films: 12% off on 3 values (mark 20%). This met our marks. That polarisation, against √3 times the remanent one of (111) HfO2 films with Ce, Y or Zr: 2.1 times as large on 5 values (mark 20%); the changes are 46% off; 2 of 2 go the right way. This missed our marks. A remanent value counts only the part of a film that is polar and switches."], "members": [{"member": "Nb", "r²SCAN+rVV10": 48.8, "r²SCAN": 45.6, "PBEsol": 49.8, "LDA": 52.6}, {"member": "Ta", "r²SCAN+rVV10": 48.6, "r²SCAN": 45.7, "PBEsol": 49.6, "LDA": 52.4}, {"member": "V", "note": "No value, as the polar phase relaxed to a structure nearer to the tetragonal phase."}], "agreement": {"margin": 0.3, "all methods": {"on_each_member's_sign": {"agree": 2, "disagree": 0}, "on_each_pair's_order": {"agree": 0, "disagree": 0, "too_close_to_tell": 1}}, "r²SCAN against r²SCAN+rVV10": {"on_each_member's_sign": {"agree": 2, "disagree": 0}, "on_each_pair's_order": {"agree": 0, "disagree": 0, "too_close_to_tell": 1}, "mean_difference": -3.05, "mean_absolute_difference_as_percent_of_the_mean_size": 6.3, "mean_absolute_difference_in_changes_between_members_as_percent_of_their_mean_size": null}, "PBEsol against r²SCAN+rVV10": {"on_each_member's_sign": {"agree": 2, "disagree": 0}, "on_each_pair's_order": {"agree": 0, "disagree": 0, "too_close_to_tell": 1}, "mean_difference": 1.0, "mean_absolute_difference_as_percent_of_the_mean_size": 2.1, "mean_absolute_difference_in_changes_between_members_as_percent_of_their_mean_size": null}, "LDA against r²SCAN+rVV10": {"on_each_member's_sign": {"agree": 2, "disagree": 0}, "on_each_pair's_order": {"agree": 0, "disagree": 0, "too_close_to_tell": 1}, "mean_difference": 3.8, "mean_absolute_difference_as_percent_of_the_mean_size": 7.8, "mean_absolute_difference_in_changes_between_members_as_percent_of_their_mean_size": null}}}, {"quantity": "the polarisation that reverses across the cation planes, in μC/cm²", "methods_and_checks": ["DFT, from structures that the learned potential PET-MAD proposed. Each semilocal functional has its own relaxations, and any other method is a single point on those of r²SCAN+rVV10. The nearest checks against measurements follow, for r²SCAN+rVV10. The polarisation by the tetragonal route, against spontaneous ones inferred from Y-doped HfO2 films: 12% off on 3 values (mark 20%). This met our marks. That polarisation, against √3 times the remanent one of (111) HfO2 films with Ce, Y or Zr: 2.1 times as large on 5 values (mark 20%); the changes are 46% off; 2 of 2 go the right way. This missed our marks. A remanent value counts only the part of a film that is polar and switches."], "members": [{"member": "Nb", "r²SCAN+rVV10": 72.6, "r²SCAN": 75.5, "PBEsol": 72.1, "LDA": 70.8}, {"member": "Ta", "r²SCAN+rVV10": 72.7, "r²SCAN": 75.4, "PBEsol": 72.1, "LDA": 71.0}, {"member": "V", "note": "No value, as the polar phase relaxed to a structure nearer to the tetragonal phase."}], "agreement": {"margin": 0.3, "all methods": {"on_each_member's_sign": {"agree": 2, "disagree": 0}, "on_each_pair's_order": {"agree": 0, "disagree": 0, "too_close_to_tell": 1}}, "r²SCAN against r²SCAN+rVV10": {"on_each_member's_sign": {"agree": 2, "disagree": 0}, "on_each_pair's_order": {"agree": 0, "disagree": 0, "too_close_to_tell": 1}, "mean_difference": 2.8, "mean_absolute_difference_as_percent_of_the_mean_size": 3.9, "mean_absolute_difference_in_changes_between_members_as_percent_of_their_mean_size": null}, "PBEsol against r²SCAN+rVV10": {"on_each_member's_sign": {"agree": 2, "disagree": 0}, "on_each_pair's_order": {"agree": 0, "disagree": 0, "too_close_to_tell": 1}, "mean_difference": -0.55, "mean_absolute_difference_as_percent_of_the_mean_size": 0.8, "mean_absolute_difference_in_changes_between_members_as_percent_of_their_mean_size": null}, "LDA against r²SCAN+rVV10": {"on_each_member's_sign": {"agree": 2, "disagree": 0}, "on_each_pair's_order": {"agree": 0, "disagree": 0, "too_close_to_tell": 1}, "mean_difference": -1.75, "mean_absolute_difference_as_percent_of_the_mean_size": 2.4, "mean_absolute_difference_in_changes_between_members_as_percent_of_their_mean_size": null}}}]}